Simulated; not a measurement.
{"formula": "Pd5AuAl3", "space_group": "P6_3/mcm", "property": "plasma frequency and Fermi velocity", "method": {"name": "r²SCAN", "program": "The DFT code and BoltzTraP2 26.3.1", "known_error": "In our tests on 28 metals, its plasma frequencies missed the measured ones by 13% in the median and were mostly too high, most of all in the magnets Fe and FeSn, at 1.7 and 2.6 times the measured."}, "notes": ["BoltzTraP2 interpolated the bands from 1088 irreducible k-points. The sums over the Fermi surface are at 300 K, without spin–orbit coupling. The plasma frequency is Drude's, unscreened. All electrons are taken to have one mean free path λ, which isn't calculated. Correlations that make electrons heavier are left out."], "structure": {"cell": {"a": 7.477, "c": 5.496}, "sites": [["Pd", "4d", "1/3", "2/3", 0], ["Pd", "6g", 0.3238, 0, 0.25], ["Au", "2b", 0, 0, 0], ["Al", "6g", 0.6491, 0, 0.25]], "relaxed_in": "r²SCAN", "starting_structure": "a calculated one from the Alexandria database"}, "values": {"plasma_frequency_eV": 5.41, "rms_fermi_velocity_1e5_m_per_s": 6.92, "resistivity_times_mean_free_path_1e-16_ohm_m2": 12.8, "lowest_plasma_frequency_eV": 4.84, "highest_plasma_frequency_eV": 5.67, "resistivity_times_mean_free_path_along_best_axis_1e-16_ohm_m2": 12.0, "resistivity_times_mean_free_path_along_worst_axis_1e-16_ohm_m2": 14.6}, "ground_state": {"method": "r²SCAN", "program": "dft", "energy_above_hull_meV_per_atom": 63, "magnetic_order": "none"}, "notes_on_the_results": {"notes": ["The plasma frequency is 5.67 eV in the ab plane and 4.84 along c, with a root mean square of 5.41. On their own k-mesh, these sums have 0.35 states per eV and atom at the Fermi level.", "The resistivity times λ is 12.0 × 10⁻¹⁶ Ω m² in the ab plane and 14.6 along c, with a harmonic mean of 12.8."]}, "run_times": {"this_property": ["r²SCAN single point with band energies, 10 runs (18 atoms, 189 k-points): from 11 s (bands at 40 k-points) to 50 s (bands at 320 k-points) on 16 vCPUs, summing to 4.6 min.", "BoltzTraP2, band interpolation and Boltzmann transport, 5 runs (18 atoms, 9 bands): from 8 s (84 irreducible k-points) to 14 s (1,088 irreducible k-points) on 4 vCPUs (AMD EPYC), summing to 50 s.", "Together these used 76 vCPU-minutes."]}}